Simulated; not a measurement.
{"formula": "YRh6Ge3Si", "space_group": "P-6m2", "property": "electric field gradients and quadrupole couplings", "method": {"name": "r²SCAN", "program": "dft", "known_error": "In our tests on 74 crystals, 83 quadrupole couplings of various elements lay typically 10% from the measured ones, and within 25% four times in five, though small ones can be far off."}, "notes": ["The gradients are for atoms at rest. Vzz is the tensor's principal value of largest size. A coupling is the size of eQVzz/h, for the isotope's tabulated quadrupole moment Q (Stone, IAEA, INDC(NDS)-0833, 2021). A site's number counts its element's sites in the structure's order."], "caution": "Some of these results are doubtful; see the notes after them.", "values": {"sites": {"Y": {"Vzz_1e21_V_per_m2": -3.87, "asymmetry": 0.0}, "Rh1": {"Vzz_1e21_V_per_m2": 5.31, "asymmetry": 0.61}, "Rh2": {"Vzz_1e21_V_per_m2": -4.71, "asymmetry": 0.53}, "Ge": {"Vzz_1e21_V_per_m2": 8.19, "asymmetry": 0.46, "Vzz_axis": "at right angles to c", "isotope": "73Ge", "quadrupole_coupling_size_MHz": 38.8, "highest_NQR_line_MHz": 6.36}, "Si": {"Vzz_1e21_V_per_m2": 0.53, "asymmetry": 0.0}}}, "structure": {"cell": {"a": 7.101, "c": 3.798}, "sites": [["Y", "1a", 0, 0, 0], ["Rh", "3j", 0.5306, 0.4694, 0], ["Rh", "3k", 0.2023, 0.7977, 0.5], ["Ge", "3k", 0.8032, 0.1968, 0.5], ["Si", "1c", "1/3", "2/3", 0]], "relaxed_in": "r²SCAN", "starting_structure": "a guess, made by putting other elements into another crystal's structure, and relaxing or resizing it with learned potentials"}, "ground_state": {"method": "r²SCAN", "program": "dft", "energy_above_hull_meV_per_atom": 0, "magnetic_order": "none"}, "notes_on_the_results": {"notes": ["By Löwdin's projections, Ge's p orbital along the axis of Vzz holds 0.86 electrons, and the two across it 0.98 each on average. These counts move charge from anions to cations, so they compare only between sites with like neighbours, and to about 0.03 electron. In our tests an imbalance of under 0.2 electron followed the gradient poorly.", "At Y, Rh1, Rh2 and Si, a coarser mesh of k-points may change the gradient by up to a quarter, or by 0.04 × 10²¹ V/m² where it is small."]}, "run_times": {"this_property": ["r²SCAN single point with electric field gradients, 2 runs (11 atoms): 28 s (637 k-points) and 51 s (1,377 k-points) on 4 vCPUs (AMD EPYC).", "r²SCAN single point (11 atoms, 637 k-points): 38 s on 4 vCPUs (AMD EPYC).", "Together these used 7.8 vCPU-minutes."]}}